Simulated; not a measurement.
{"formula": "AgCl", "space_group": "Fm-3m", "property": "sound speeds, the Debye temperature, and rough estimates of the thermal conductivity", "method": {"name": "Christoffel's equation for sound, starting from the crystal as relaxed in rVV10", "program": "VASP 6.6.1", "run_in": "rVV10", "by_quantity": ["Debye temperature, longitudinal speed of sound, transverse speed of sound: rVV10, from the elastic constants"], "in_general": "The elastic constants, from strained cells in the ground state's own method, give the speeds and the Debye temperature. Cahill's model gives the conductivity of a glass, and Slack's formula a rough one for the crystal, with no scattering calculated and the anharmonicity guessed from Poisson's ratio. In our test on 51 measured crystals, with r²SCAN's elastic constants, Slack's was typically off by a factor of 2.6, either way. The ground state's own program gives the stresses. Our own scripts fit the elastic constants to them, and apply the published formulas."}, "values": {"longitudinal_sound_speed_of_a_polycrystal_in_km/s": 3.39, "shear_sound_speed_of_a_polycrystal_in_km/s": 1.26, "Debye_mean_of_the_sound_speeds_in_km/s": 1.39, "highest_sound_speed_in_any_direction_in_km/s": 3.65, "lowest_sound_speed_in_any_direction_in_km/s": 1.0, "acoustic_impedance_of_a_polycrystal_in_MRayl": 18.4, "Debye_temperature_from_the_elastic_constants_in_K": 148, "least_lattice_thermal_conductivity_at_300_K_by_Cahill's_model_in_W/(m_K)": 0.4, "lattice_thermal_conductivity_at_300_K_by_Slack's_formula_in_W/(m_K)": 0.5}, "structure": {"cell": {"a": 5.592}, "sites": [["Ag", "4a", 0, 0, 0], ["Cl", "4b", 0.5, 0.5, 0.5]], "relaxed_in": "rVV10", "starting_structure": "a measured one from the Crystallography Open Database"}, "notes_on_the_results": {"notes": ["Sound, from the elastic constants by VASP's rVV10: in a polycrystal 3.39 km/s lengthwise and 1.26 in shear, from a bulk modulus of 51.0 GPa, a shear modulus of 8.6 GPa and a density of 5.44 g/cm³. Its acoustic impedance is 18.4 MRayl.", "The three waves' speeds in km/s are 3.65, 1.00 and 1.00 along a. Over all directions they range from 1.00 to 3.65.", "Debye temperature: 148 K, from a mean speed of 1.39 km/s, which is over the single crystal's directions and weights the slowest waves most.", "Cahill's model gives 0.40 W/(m K) at 300 K for the conductivity that its lattice would have as a glass, which is roughly the least that it could have.", "Slack's formula gives 0.47 W/(m K) at 300 K, for 2 atoms in the primitive cell and a Grüneisen parameter of 2.88, which is only guessed from Poisson's ratio, 0.42. No scattering of phonons was calculated."]}, "run_times": {"this_calculation": ["The learned potential PET-OMat, finite-difference Hessian to precondition DFT's relaxation, 2 runs (2 atoms): 1 s each on 4 vCPUs (AMD EPYC).", "VASP, rVV10 relaxation in a fixed cell for the elastic constants, 2 runs (2 atoms, 11×11×11 k-mesh, 1 step): 31 to 37 s each on 16 vCPUs (AMD EPYC).", "Together these used 18 vCPU-minutes."]}}